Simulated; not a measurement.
{"formula": "La4Bi2PS", "space_group": "Imma", "property": "plasma frequency and Fermi velocity", "method": {"name": "r²SCAN+rVV10", "program": "The DFT code and BoltzTraP2 26.3.1", "known_error": "In our tests on 28 metals, its plasma frequencies missed the measured ones by 13% in the median and were mostly too high, most of all in the magnets Fe and FeSn, at 1.7 and 2.6 times the measured."}, "notes": ["BoltzTraP2 interpolated the bands from 195 irreducible k-points. The sums over the Fermi surface are at 300 K, without spin–orbit coupling. The plasma frequency is Drude's, unscreened. All electrons are taken to have one mean free path λ, which isn't calculated. Correlations that make electrons heavier are left out."], "values": {"plasma_frequency_eV": 2.6, "rms_fermi_velocity_1e5_m_per_s": 4.7, "resistivity_times_mean_free_path_1e-16_ohm_m2": 36.0, "lowest_plasma_frequency_eV": 2.55, "highest_plasma_frequency_eV": 2.63, "resistivity_times_mean_free_path_along_best_axis_1e-16_ohm_m2": 34.6, "resistivity_times_mean_free_path_along_worst_axis_1e-16_ohm_m2": 37.5}, "structure": {"cell": {"a": 8.857, "b": 8.943, "c": 12.568}, "sites": [["La", "8h", 0, 0.0185, 0.7428], ["La", "8i", 0.2355, 0.25, 0.5095], ["Bi", "4a", 0, 0, 0], ["Bi", "4c", 0.25, 0.25, 0.25], ["P", "4d", 0.25, 0.25, 0.75], ["S", "4b", 0, 0, 0.5]], "relaxed_in": "r²SCAN+rVV10", "starting_structure": "a calculated one from the Alexandria database"}, "ground_state": {"method": "r²SCAN+rVV10", "program": "dft", "energy_above_hull_meV_per_atom": 63, "magnetic_order": "none"}, "notes_on_the_results": {"notes": ["The plasma frequency is 2.63 eV along a, 2.61 along b and 2.55 along c, with a root mean square of 2.60. On their own k-mesh, these sums have 0.36 states per eV and atom at the Fermi level.", "The resistivity times λ is 34.6 × 10⁻¹⁶ Ω m² along a, 36.0 along b and 37.5 along c, with a harmonic mean of 36.0."]}, "run_times": {"this_property": ["r²SCAN+rVV10 single point with band energies, 5 runs (16 atoms, 5×5×5 k-mesh): from 15 s (bands at 33 k-points) to 64 s (bands at 195 k-points) on 16 vCPUs, summing to 3.1 min.", "BoltzTraP2, band interpolation and Boltzmann transport, 3 runs (16 atoms, 4 bands): from 3 s (33 irreducible k-points) to 4 s (195 irreducible k-points) on 4 vCPUs (AMD EPYC), summing to 10 s.", "Together these used 50 vCPU-minutes."]}}